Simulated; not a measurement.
{"formula": "NdNi2Si2", "space_group": "I4/mmm", "property": "electric field gradients and quadrupole couplings", "method": {"name": "r²SCAN", "program": "our DFT code", "known_error": "In our tests on 74 crystals, 83 quadrupole couplings of various elements lay typically 10% from the measured ones, and within 25% four times in five, though small ones can be far off."}, "notes": ["In our tests on five metals of lanthanides with 4f in the core, each relaxed in both codes, our DFT code's and VASP's gradients at atoms other than the lanthanide and Pt differed by up to a quarter, and small ones and their asymmetries by more.", "The remaining notes are on the crystal's structure and ground state.", "Nd is calculated as trivalent, with its 4f electrons held in the core, so their moment and levels are left out. Its PAW file is pslibrary's, regenerated with an added f projector that was set by agreement with VASP."], "caution": "Some of these results are doubtful; see the notes after them.", "values": {"sites": null}, "structure": {"cell": {"a": 4.035, "c": 9.584}, "sites": [["Nd", "2a", 0, 0, 0], ["Ni", "4d", 0, 0.5, 0.25], ["Si", "4e", 0, 0, 0.368]], "relaxed_in": "r²SCAN", "starting_structure": "a measured one from the Crystallography Open Database"}, "ground_state": {"method": "r²SCAN", "program": "our DFT code", "energy_above_hull_meV_per_atom": 0, "magnetic_order_without_4f_moments": "none"}, "notes_on_the_results": {"notes": ["The gradients are for atoms at rest. Vzz is the tensor's principal value of largest size, in 10²¹ V/m², and η its asymmetry. C_Q is the size of eQVzz/h, for ⁶¹Ni, which has spin 3/2 and Q = +162 mb (Stone, IAEA, INDC(NDS)-0833, 2021). None is given as a value, since a gradient at Ni didn't settle.", "The gradient at Ni didn't settle, since its Vzz of about +0.12 changes by 0.06 on a coarser mesh of k-points.", "Vzz at other sites: Nd −1.51, Si +2.86. Vzz at Nd is unsure, since the 4f electrons are frozen as a round shell, which leaves out their own gradient.", "At another element's site that isn't called unsure, a coarser mesh of k-points may change the gradient by up to a quarter, or by 0.04 × 10²¹ V/m² where it is small."]}, "run_times": {"this_property": ["Our DFT code, r²SCAN single point with electric field gradients, 2 runs (5 atoms): 16 s (3,087 k-points) and 22 s (4,800 k-points) on 4 vCPUs (AMD EPYC)."]}}